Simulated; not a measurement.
{"formula": "Mg3IrPd2In3", "space_group": "P-62m", "property": "Bader charges", "method": {"name": "r²SCAN, with Bader's analysis of the density", "program": "our DFT code", "known_error": "In our tests on over 100 crystals, our DFT code's and VASP's mean charges of an element differed by 0.01 e in the median, and by about 0.3 e at most, in perchlorates, where our DFT code's match a calculation with all the electrons."}, "notes": ["A Bader charge is not an oxidation state: in a salt it's usually smaller, and in an alloy it also counts how the atoms share the space.", "Our own script averages the atoms' charges, and gives any maximum of the density on a bond between two like atoms of a non-metal or metalloid to those atoms.", "Electrons between the atoms, as in an electride, count as an atom's unless the density has a maximum there.", "The values leave out spin–orbit coupling."], "structure": {"cell": {"a": 7.658, "c": 3.276}, "sites": [["Mg", "3f", 0.383, 0, 0], ["Ir", "1a", 0, 0, 0], ["Pd", "2d", "1/3", "2/3", 0.5], ["In", "3g", 0.7147, 0, 0.5]], "relaxed_in": "r²SCAN", "starting_structure": "a calculated one from the Alexandria database"}, "values": {"mean_charges_e": {"Mg": 1.58, "Ir": -1.69, "Pd": -1.56, "In": 0.03}, "mean_basin_volumes_Å3": {"Mg": 6.3, "Ir": 26.3, "Pd": 27.8, "In": 21.8}}, "ground_state": {"method": "r²SCAN", "program": "our DFT code", "energy_above_hull_meV_per_atom": 57, "magnetic_order": "none"}, "run_times": {"this_property": ["Our DFT code, r²SCAN single point with Bader charges (9 atoms, 735 k-points): 35 s on 4 vCPUs (AMD EPYC)."]}}